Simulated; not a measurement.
{"formula": "Zn4P6ON12", "space_group": "I-43m", "property": "electronic permittivity and Born charges", "method": {"name": "HSE06 perturbation theory, with the ions held, on the structure from r²SCAN", "program": "dft", "known_error": "In our tests of HSE06 on 19 crystals without moments, the electronic permittivity was typically 2% from the measured one, and at worst 35% too low."}, "notes": ["The indices and the reflectance, at normal incidence, hold well below the gap and above the vibrations, and the polarisability is by Clausius and Mossotti's relation.", "Tensors have x along a and y in the plane of a and b, and a Born tensor is that of the atom at its site's listed position, with a row for each direction of the field.", "The structure's stability wasn't tested in HSE06.", "The remaining notes are on the crystal's structure and ground state.", "The gap in r²SCAN is typically 20 to 30% too narrow, by our tests."], "values": {"electronic_permittivity": 3.95, "refractive_index": 1.99, "principal_refractive_indices": [1.987, 1.987, 1.987], "birefringence": 0.0, "reflectance_below_the_gap": 0.109, "electronic_polarisability_Å3_per_formula_unit": 30.6, "electronic_permittivity_tensor": [[3.95, 0, 0], [0, 3.95, 0], [0, 0, 3.95]], "born_charges_e": [{"site": "Zn", "mean": 2.18, "tensor": [[2.18, 0.11, 0.11], [0.11, 2.18, 0.11], [0.11, 0.11, 2.18]]}, {"site": "P", "mean": 3.79, "tensor": [[4.23, 0, 0], [0, 3.57, 0.35], [0, -0.35, 3.57]]}, {"site": "O", "mean": -2.14}, {"site": "N", "mean": -2.44, "tensor": [[-2.54, 1.01, 0.25], [1.01, -2.54, 0.25], [0.05, 0.05, -2.26]]}]}, "structure": {"cell": {"a": 8.023}, "sites": [["Zn", "8c", 0.1483, 0.1483, 0.1483], ["P", "12d", 0.25, 0.5, 0], ["O", "2a", 0, 0, 0], ["N", "24g", 0.1374, 0.1374, 0.4015]], "relaxed_in": "r²SCAN", "starting_structure": "a calculated one from the Materials Project"}, "ground_state": {"method": "r²SCAN", "program": "dft", "energy_above_hull_meV_per_atom": 0, "magnetic_order": "none"}, "run_times": {"this_property": ["HSE06 single point (23 atoms, 3×3×3 k-mesh): 22 s on 16 vCPUs (AMD EPYC).", "HSE06 DFPT permittivity and Born charges with their ground state (23 atoms, 3×3×3 k-mesh): 97 s on 16 vCPUs (Intel Xeon).", "Together these used 32 vCPU-minutes."]}}